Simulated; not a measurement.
{"formula": "Ba2PdCuBi2", "space_group": "P-6m2", "property": "relaxed structure and formation energy", "method": {"name": "r²SCAN+rVV10", "program": "our DFT code"}, "notes": ["A learned potential took the relaxation's first steps, and DFT finished it. No distortion of lower symmetry was looked for, except any that an order of spins or orbitals brings, so the crystal may be unstable against one.", "The hull is built from a list of measured and predicted phases of these elements, in the same method. Most of those were relaxed by a learned potential and then loosely by DFT, which in a few left the potential's cell as it was.", "In our tests the cohesive energies of 22 transition metals missed by 0.4 eV per atom on average, and a compound carries its elements' errors in proportion.", "Without spin–orbit coupling, which lowers free atoms of Tl, Pb, Bi and Po, the cohesive energy is too high.", "The states at the Fermi level are averaged over about 0.1 eV.", "A label such as Bi1 counts that element's sites, in the structure's order.", "The formation energy is relative to bcc Ba, fcc Pd (ferromagnetic in r²SCAN+rVV10, unlike the real metal; the moments lower that metal by about 10 meV per Pd atom), fcc Cu and rhombohedral Bi.", "Our list of phases has no other structure of this formula, so none was compared."], "values": {"formation_energy_eV_per_atom": -0.768, "energy_above_hull_meV_per_atom": 44, "cohesive_energy_eV_per_atom": 3.79, "band_gap_eV": 0.0, "states_at_fermi_level_per_eV_per_atom": 0.25, "unenhanced_sommerfeld_coefficient_mJ_per_K2_per_mol_of_atoms": 0.6, "density_g_per_cm3": 7.74, "volume_Å3_per_atom": 30.83, "magnetic_order": "none", "formation_energy_with_spin_orbit_eV_per_atom": -0.751, "band_gap_with_spin_orbit_eV": 0.0, "states_at_fermi_level_with_spin_orbit_per_eV_per_atom": 0.31, "dimensions_of_bonding": 3, "is_polar": false, "nearest_neighbours_Å": {"Cu–Bi": 2.7, "Pd–Bi": 2.7, "Ba–Pd": 3.61}, "neighbours": {"Ba": "3 Pd at 3.61 Å, 6 Bi (3 at 3.61 and 3 at 3.67 Å) and 3 Cu at 3.67 Å", "Pd": "3 Bi at 2.70 Å and 6 Ba at 3.61 Å", "Cu": "3 Bi at 2.70 Å and 6 Ba at 3.67 Å", "Bi1": "3 Cu at 2.70 Å and 6 Ba at 3.67 Å", "Bi2": "3 Pd at 2.70 Å and 6 Ba at 3.61 Å"}, "lowest_mixture_of_other_formulas": [{"formula": "Ba5Bi4", "space_group": "Cmce", "share_of_atoms": 0.5, "formation_energy_eV_per_atom": -1.187, "structure_is_by_analogy": true}, {"formula": "BaPd2Bi2", "space_group": "P2_1/m", "share_of_atoms": 0.278, "formation_energy_eV_per_atom": -0.706, "structure_is_from": "the Materials Project"}, {"formula": "PdCu3", "space_group": "P4/mmm", "share_of_atoms": 0.222, "formation_energy_eV_per_atom": -0.1, "structure_is_from": "the Materials Project"}], "energy_above_that_mixture_meV_per_atom": 44}, "structure": {"cell": {"a": 4.685, "c": 9.732}, "sites": [["Ba", "2g", 0, 0, 0.2456], ["Pd", "1c", "1/3", "2/3", 0], ["Cu", "1f", "2/3", "1/3", 0.5], ["Bi", "1d", "1/3", "2/3", 0.5], ["Bi", "1e", "2/3", "1/3", 0]], "relaxed_in": "r²SCAN+rVV10", "before_relaxation": {"source": "a calculated one from the Open Quantum Materials Database", "space_group": "P-6m2", "cell": {"a": 4.75, "c": 9.863}, "sites": [["Ba", "2g", 0, 0, 0.2478], ["Pd", "1c", "1/3", "2/3", 0], ["Cu", "1f", "2/3", "1/3", 0.5], ["Bi", "1d", "1/3", "2/3", 0.5], ["Bi", "1e", "2/3", "1/3", 0]]}}, "notes_on_the_results": {"notes": ["The values with spin–orbit coupling rest on a further run, with no atom moved. All the others leave it out. In our tests on six compounds, our DFT code and VASP differed by 0.01 eV per atom on average in the coupling's effect on the formation energy. The coupling's change in the states at the Fermi level is only rough, above all near a band's edge, since its tetrahedra aren't corrected for the bands' curvature.", "No lower state came from starting with parallel spins."], "on_the_method": {"known_error": "On compounds with a large volume per atom in our tests, it missed measured formation enthalpies by 0.06 eV per atom and volumes by 1.7% on average. Its competing phases and elements may have used any of our builds. Put on one zero, their energies agreed within 0.13 meV per atom in nine of ten, but about one magnetic run in fifty ended in another state."}}, "run_times": {"relaxation_and_ground_state": ["The learned potential PET-MAD, first guess at the structure, which DFT may not use (6 atoms): 12 s on 4 vCPUs (AMD EPYC).", "Our DFT code, r²SCAN+rVV10 single point, 5 runs (6 atoms): from 11 s (256 k-points, light settings) to 17 s (605 k-points) on 4 vCPUs (AMD EPYC), summing to 68 s.", "Our DFT code, r²SCAN+rVV10 relaxation (6 atoms, 256 k-points, 4 steps): 23 s on 4 vCPUs (AMD EPYC).", "Our DFT code, r²SCAN+rVV10 single point with band energies (6 atoms, 324 k-points, bands at 114 k-points): 16 s on 16 vCPUs (AMD EPYC).", "Our DFT code, r²SCAN+rVV10 single point with density of states (6 atoms, 108 k-points, 864-point k-mesh for the density of states): 17 s on 4 vCPUs (AMD EPYC).", "Our DFT code, r²SCAN+rVV10+SOC single point with density of states (6 atoms, 108 k-points, 864-point k-mesh for the density of states): 17 s on 16 vCPUs (AMD EPYC).", "Together these used 17 vCPU-minutes."]}}